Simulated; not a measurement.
{"material": "amorphous Hf₇₉Al₁₅La₆ oxide", "nominal_atomic_percent": {"Al": 5.18, "Hf": 27.29, "La": 2.07, "O": 65.46}, "how_its_cells_were_made": "The learned potential PET-MAD-S 1.6 cooled 6 melts of about 100 atoms (starting temperature 4200 to 4500 K) at 93 to 290 K/ps, with its pressure corrected to DFT's, to 45% of their starting temperature, and then to 300 K in a few ps. VASP, in r²SCAN+rVV10 without spin, then relaxed each glass's atoms and volume at 0 K. Springs kept the hot anions from pairing. So fast a quench leaves more disorder than a real glass has, and the composition may really crystallise or unmix.", "cells": 6, "density": {"method": "The volume that VASP's r²SCAN+rVV10 gave after the learned potential's quench.", "known_error": "It was 4% from the measured density (root mean square) in 45 oxide glasses and dense films.", "g_per_cm3": 8.52}, "thermal_conductivity": {"method": "Calculated by the harmonic theory of Allen and Feldman, in r²SCAN+rVV10 without spin, by our plane-wave PAW DFT code. That relaxed each cell's atoms again at its volume, to 0.003 eV/Å, and found its force constants by perturbation theory, at 500 eV and Γ. They were interpolated to 4×4×4 wavevectors, with the long-ranged forces of the Born charges. A mode's diffusivity sums its couplings to the others by the heat flux, and we gave that sum's delta function a Gaussian's standard deviation of 1.2 meV, which is four spacings of the lower half of the modes. The modes have Bose–Einstein statistics, and the structure is frozen at every temperature. Anharmonicity, the long free paths of sound waves, any electrons' heat and a film's interfaces are left out.", "known_error": "It usually reads low, and it failed its check on films. For about 55 bulk oxide glasses at room temperature, it gave a median 0.8 of the measured value, and 0.65 to 1.1 for eight in ten. About a quarter of those were measured as diffusivities, which we multiplied by our own heat capacities. For 19 oxide and nitride films the median was 0.8 too, but that range was 0.5 to 1.6, and it predicted the changes between one laboratory's films no better than assuming none. In–Zn and In–Ga–Zn oxides read 0.45 to 0.75, and no oxide of Hf or Zr could be checked. Other temperatures are nearly unchecked, and the cold values can be much lower still, as Si₃N₄'s was at 100 K.", "numerical_tests": "In tests on three to fourteen oxide cells each, other k-points, a higher cutoff or HSE06 moved the value at 300 K by under 2%. Twice the atoms moved Al₂O₃'s by 2%, and SiO₂'s by −1 ± 8%. VASP's force constants, with our own sum, agreed within 3% in two cells.", "at_300_k_w_per_m_k": 0.821, "its_standard_error_over_the_cells": 0.02, "by_cell_at_300_k_w_per_m_k": {"1": 0.785, "2": 0.843, "3": 0.864, "4": 0.764, "5": 0.864, "6": 0.808}, "thermal_diffusivity_at_300_k_mm2_per_s": 0.328, "by_temperature_w_per_m_k": {"100 K": 0.395, "150 K": 0.549, "200 K": 0.668, "250 K": 0.757, "300 K": 0.821, "400 K": 0.903, "500 K": 0.949, "600 K": 0.977}}, "minimum_thermal_conductivity": {"method": "Cahill and Pohl's formula, for comparison, with the speeds of sound from Voigt's averages of VASP's r²SCAN+rVV10 elastic constants. For those a learned potential proposed how the ions follow a strain.", "known_error": "For about 75 oxides and nitrides, the value at 300 K was a median 1.0 times the measured one, and 0.7 to 1.6 for eight in ten. Such cells' Young's moduli average about a fifth under the measured ones, so the speeds are probably a tenth low.", "longitudinal_and_transverse_speeds_km_per_s": [4.78, 2.49], "at_300_k_w_per_m_k": 0.92, "at_high_temperature_w_per_m_k": 1.0}, "thermodynamics": {"method": "Our harmonic sums over the same r²SCAN+rVV10 modes of our DFT code, at constant volume.", "known_error": "They weren't checked against measurements. They leave out anharmonicity, expansion, the glass transition and the configurational entropy.", "heat_capacity_j_per_g_k": {"100 K": 0.123, "150 K": 0.183, "200 K": 0.23, "250 K": 0.267, "300 K": 0.294, "400 K": 0.329, "500 K": 0.349, "600 K": 0.361}, "vibrational_entropy_at_300_k_j_per_k_and_mole_of_atoms": 19.9, "zero_point_energy_mev_per_atom": 69.5}, "vibrations": {"method": "Our sums over the same harmonic r²SCAN+rVV10 modes and Allen–Feldman diffusivities of our DFT code, with the cells pooled. A participation ratio is 1 where all atoms share a mode's energy equally.", "known_error": "They weren't checked against measurements. In four cells of various glasses, VASP's wavenumbers agreed within about 5 cm⁻¹ (root mean square). So small a cell describes the lowest band poorly, and overstates a localised mode's participation ratio.", "columns": ["per cent of the modes", "their mean diffusivity in mm²/s", "per cent of the conductivity at 300 K", "their mean participation ratio at Γ", "per cent of the infrared intensity at Γ, by the Born charges of every cell"], "by_wavenumber_per_cm": {"0 to 50": [1.8, 0.791, 5.7, 0.17, 0.2], "50 to 100": [7.9, 0.45, 14.4, 0.23, 0.8], "100 to 150": [10.2, 0.376, 15.1, 0.25, 1.6], "150 to 200": [8.9, 0.317, 10.9, 0.31, 3.4], "200 to 250": [7.9, 0.248, 7.3, 0.35, 6.4], "250 to 300": [6.6, 0.28, 6.5, 0.35, 10.2], "300 to 350": [6.5, 0.296, 6.4, 0.35, 11.9], "350 to 400": [6.6, 0.31, 6.4, 0.35, 11.8], "400 to 450": [6.8, 0.315, 6.2, 0.34, 11.7], "450 to 500": [7.0, 0.298, 5.6, 0.33, 10.3], "500 to 550": [6.3, 0.289, 4.5, 0.31, 8.9], "550 to 600": [5.5, 0.29, 3.6, 0.29, 6.4], "600 to 650": [4.3, 0.293, 2.6, 0.27, 3.9], "650 to 700": [3.7, 0.301, 2.0, 0.27, 3.5], "700 to 750": [3.5, 0.25, 1.4, 0.23, 2.7], "750 to 800": [3.3, 0.201, 1.0, 0.17, 2.7], "800 to 850": [2.0, 0.146, 0.4, 0.12, 1.4], "850 to 900": [1.0, 0.083, 0.1, 0.05, 1.5], "900 to 950": [0.2, 0.051, 0.0, 0.02, 0.4], "950 to 1000": [0.1, 0.022, 0.0, 0.02, 0.1]}}, "dielectric_response": {"method": "Perturbation theory in r²SCAN+rVV10 by our DFT code, on a shifted 2×2×2 mesh, with the ions' part from the harmonic modes at Γ. One soft mode can dominate that part in a cell, so these are medians over every cell.", "known_error": "These weren't themselves checked against measurements. In 356 oxide cells both constants were a median 2% above those of a method in VASP, whose static constant erred by about 25% against measured oxides. That one was 1.6 to 1.8 times too high for five of nine films with much La or Zr, and only 0.4 to 0.6 of the four highest measured constants, those of Nb₂O₅, SrTa₂O₆, LaLuO₃ and a bismuth borate.", "electronic_dielectric_constant": 4.16, "static_dielectric_constant": 19.0, "mean_born_charges_e": {"Al": 2.96, "Hf": 4.91, "La": 4.35, "O": -2.42}}, "notes_on_the_results": {"remarks": ["1 of the 6 melts showed Bragg peaks at first, and ended amorphous only when cooled again, faster."]}, "run_times": ["r²SCAN+rVV10 relaxation, perturbation theory with a field and Allen–Feldman sums in our DFT code, 6 runs (99 to 101 atoms): 774 to 852 s each on 16 vCPUs (AMD EPYC)."]}